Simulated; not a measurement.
{"step": "RuOF4* + Zn* → RuOF3* + ZnF*", "covered_by": "Zn*, 16 in the cell, or 15.7 a nm²", "face": "Ru(0001)", "about": "Part of a network of reactions for the thermal atomic layer deposition of Ru on itself. The slab was cut from the crystal at rev-vdW-DF2's lattice (a = 2.711, c = 4.276 Å), and is 6.4 Å thick, with its lowest 50% of atoms held. In rev-vdW-DF2's tests of this slab with Cl, CO and an adatom, a finer k-mesh than the energies' moved an energy of adsorption by up to 0.01 eV (0.5%), a wider cell (where the site was the same) by 0.01 eV (0.6%), and more held layers by 0.07 eV (3.3%), where the percentages are of those energies' mean size.", "method": "Plane-wave PAW DFT in our DFT code. rev-vdW-DF2 made the structures and vibrations, from starts that learned potentials proposed, and r²SCAN+rVV10, optB88-vdW and RPBE are single points on those structures. optB88-vdW is close kin to rev-vdW-DF2, so their agreement shows little. RPBE has no dispersion, so it binds large fragments too weakly, to the slab and to each other. A star marks what is adsorbed. Energies are electronic, with no zero-point energy unless they say so. PET-MAD ran with D3 dispersion. The slab is Ru64, with its lowest 32 atoms held, in a cell of 1.02 nm² by 25 Å, with a dipole correction. Its k-mesh is 2×2 shifted for structures and 3×3 shifted for energies, which are extrapolated from a Gaussian smearing of 0.2 eV. Each energy had a search for lower electronic states. rev-vdW-DF2's also tested for a magnet, and the other methods have spin only where it found one. In a bond or a structure the slab's atoms are marked (s) and the layer's (l), and z is from the slab's highest atom under the layer alone. Atoms count as bonded within 1.22 times the sum of their covalent radii plus 0.1 Å, and hollows of different stacking aren't told apart. Wavenumbers are with the slab held still, so by the reduced mass the stretch of a bond to one of its atoms is too low, by up to about half where that atom is much the lighter. The layer is held still too, so the stretch of a heavy atom's bond to one of its light atoms can be several times too low. The layer serves as the surface. Its atoms stay near their places in the lowest arrangement found in which all touch the slab, and none of the slab's moves by over about 1.8 Å. Each energy is taken against that layer alone. Whatever the equation names is added to the whole layer. Whether such a layer would form, or last at a process's temperature, isn't tested here. Each reactant and product is at its lowest found, in a cell of its own with the whole layer.", "the_layer_alone_in_rev-vdW-DF2": {"copies_by_their_bonds": {"Zn to 3 Ru": 16}, "contacts_of_bonding_length_between_copies": {"Zn–Zn": 48}}, "search": "The learned potential PET-MAD began 18 scans and 40 guesses with the bonds half made, and refined the lowest. DFT tried 2 of its lowest paths, and a lower one may exist. Moves between sites are taken to be faster than the step.", "known_errors": ["Against 15 barriers of small molecules on Ru, Rh, Ir and NiAl, derived from measurements (three are those of functionals that match molecular beams, one of them RPBE), the mean absolute error was 0.41 eV (46% of the mean size) in rev-vdW-DF2, 0.50 (55%) in r²SCAN+rVV10, 0.35 (39%) in optB88-vdW and 0.16 (18%) in RPBE. On average rev-vdW-DF2 put the 7 from the gas 0.56 eV (77%) too low, the 5 splittings on the surface 0.29 eV (31%) too low and the 3 recombinations 0.28 eV (22%) too high. In rev-vdW-DF2, 29 differences between them of over 0.2 eV (0.87 on average) were 58% off, and 86% had the right sign. So rev-vdW-DF2 missed our pass mark (0.2 eV and 25%, with differences under 50% off and 85% right in sign). RPBE met it. Trends between faces are barely tested. No measured case had a halogen, a precursor or a large ligand, or was on Mo or a silicide.", "In all 26 whole reactions that were checked against tabulated enthalpies (of metal halides, carbonyls and RuO₄), all four methods put the way from the gaseous precursor to the film too far uphill, by a mean 1.6 to 1.9 eV a molecule (47% to 57% of the mean size). Their spread doesn't show this error, and how it's shared among the steps is unknown.", "That check is of clean faces. Among spectators only two values were checked, water's binding among O on Ru and CO's barrier to burning among O on Rh (with 0.44 of a layer, against the measured 0.5), and the mean absolute error was 0.18 eV (20% of the mean size) in rev-vdW-DF2, 0.33 (37%) in r²SCAN+rVV10, 0.18 (21%) in optB88-vdW and 0.27 (30%) in RPBE. These are too few for a pass.", "A lower arrangement may exist. A fragment that is no step's reactant has seldom had such a start.", "Of 161 random states and tops on covered faces, a search twice as long from another seed found one lower by over 0.1 eV for 29 (18%), by 1.12 eV at most, and only a higher one for 25. It found one for 1 of the 2 that had none.", "In 14 random cases with no spin in the narrower cells, VASP's r²SCAN+rVV10 gave the saddles' heights over their two ends within 0.008 eV of this program's on average (1.0% of their mean size), and 0.04 eV at worst."], "outcome": "On the lowest proposed path DFT couldn't converge this step's saddle, so the barrier is only an estimate, which may be too high or too low. The top is no stationary point: DFT relaxed it with its reacting coordinates held where PET-MAD's path was highest, and with springs on any other bond within the adsorbate that was about to part. ", "top_above_the_reactants_eV": {"clean": {"rev-vdW-DF2": -0.02, "r²SCAN+rVV10": -0.01, "optB88-vdW": -0.05, "RPBE": -0.01}}, "in_rev-vdW-DF2": {"apart": {"RuOF4*": "F to 1 Zn (×2); O to 3 Zn", "Zn*": "Zn to 3 Zn"}, "at_the_top": {"bonds_to_the_slab_Å": {"Ru1–Zn(l)": [2.4], "F3–Zn(l)": [2.12], "F4–Zn(l)": [2.09], "F5–Zn(l)": [2.22, 2.26], "O6–Zn(l)": [2.04, 2.16], "Zn7–Zn(l)": [2.52, 2.83]}, "own_bonds_Å": {"Ru1–F2": 1.92, "Ru1–F3": 2.0, "Ru1–F4": 2.02, "Ru1–F5": 2.18, "Ru1–O6": 2.06, "O6–Zn7": 1.99}, "bader_charge_e": -1.8, "bader_charges_e": {"Ru1": 1.37, "F2": -0.56, "F3": -0.65, "F4": -0.67, "F5": -0.7, "O6": -1.04, "Zn7": 0.45}, "work_function_eV": {"the_layer_alone": 4.74, "with_it": 5.46}}}, "notes": ["The equation's Zn* is a further atom on the whole layer, which is often bound more weakly than the layer's own, and its coverage isn't the layer's. Handing the same piece to the layer's own atoms is another step, the plain splitting.", "RuOF4* is bound differently on the clean face (Ru to 3 Ru; F to 1 Ru (×3); O to 2 Ru), so the two faces' values are of unlike states.", "RuOF4* is taken as it lands from the gas, with no full bond from its Ru to the slab. A form with one may be much lower, and may be the one in which it lands on another face.", "Where a top lies below the reactants or the products, the barrier is only the rise to the higher of those."], "doubts": ["Some of these results are doubtful; see the notes after them."], "notes_on_the_results": {"doubts": ["In rev-vdW-DF2 2 of 5 starts of RuOF4* didn't stay as they were. The lowest of those became RuOF3* + F*, 0.78 eV below the given state, which may be short-lived.", "On the clean face, past the top the new bond has formed, but the products are still joined. DFT didn't follow the rest of the way, so the barrier may be too low."]}, "run_times": ["a search for a fragment's layers with the learned potential PET-MAD (82 atoms): 614 s on 16 vCPUs (AMD EPYC).", "anneals by molecular dynamics, and relaxations with a learned potential, and not DFT (80 atoms): 106 s on one shared H100.", "relaxations with a learned potential, and not DFT (80 atoms): 1 s on one shared H100.", "rev-vdW-DF2 relaxation of a slab in our DFT code, 3 runs (80 atoms): 33 to 53 s each on 16 vCPUs (AMD EPYC).", "rev-vdW-DF2 single point on a slab in our DFT code, with a search for lower electronic states, 4 runs (80 to 87 atoms): 26 to 873 s each on 16 vCPUs (AMD EPYC, Intel Xeon).", "a search for a fragment's poses with the learned potential PET-MAD (86 atoms): 1,151 s on 16 vCPUs (Intel Xeon).", "a search for a step's saddles with the learned potential PET-MAD (87 atoms): 2,969 s on 16 vCPUs (Intel Xeon).", "rev-vdW-DF2 search for a saddle and its ends in our DFT code, with the learned potential PET-MAD choosing the steps (87 atoms): 6,661 s on 16 vCPUs (AMD EPYC).", "r²SCAN+rVV10 single point on a slab in our DFT code, with a search for lower electronic states, 2 runs (80 to 87 atoms): 198 to 348 s each on 16 vCPUs (Intel Xeon).", "optB88-vdW single point on a slab in our DFT code, with a search for lower electronic states, 2 runs (80 to 87 atoms): 58 to 67 s each on 16 vCPUs (AMD EPYC).", "RPBE single point on a slab in our DFT code, with a search for lower electronic states, 2 runs (80 to 87 atoms): 53 to 85 s each on 16 vCPUs (AMD EPYC, Intel Xeon).", "rev-vdW-DF2 force constants of an adsorbate by finite differences in our DFT code, 2 runs (87 atoms): 913 to 1,182 s each on 16 vCPUs (Intel Xeon)."]}